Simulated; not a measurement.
{"formula": "Tl3Bi3PaSe8", "space_group": "R-3m", "property": "relaxed structure and formation energy", "method": {"name": "r²SCAN+rVV10", "program": "dft", "known_error": "On compounds of Pa to Cm in our tests, with or without rVV10, it missed over 50 measured formation enthalpies by 0.07 to 0.08 eV per atom and 147 volumes by 2.2% on average. Its competing phases and elements may have used any of our builds. Put on one zero, their energies agreed within 0.13 meV per atom in nine of ten, but about one magnetic run in fifty ended in another state."}, "notes": ["A learned potential took the relaxation's first steps, and DFT finished it. No distortion of lower symmetry was looked for, except any that an order of spins or orbitals brings, so the crystal may be unstable against one.", "The values with spin–orbit coupling rest on a further run, with no atom moved and the spins started along c. All the others leave it out. With Pa to Cm we haven't tested the coupling's effect on the formation energy against measurement, and it can differ much between functionals and between programs.", "The hull is built from a list of measured and predicted phases of these elements, in the same method. Most of those were relaxed by a learned potential and then loosely by DFT, which in a few left the potential's cell as it was.", "In our tests the cohesive energies of Th to Cm missed by up to 1 eV per atom.", "Without spin–orbit coupling, which lowers free atoms of Tl, Pb, Bi and Po, the cohesive energy is too high.", "A label such as Se1 counts that element's sites, in the structure's order.", "Our list of phases has no other structure of this formula, so none was compared.", "Few compounds of Pa have been made, so a missing competing phase is likelier than usual.", "A partly filled 5f shell has several states in r²SCAN, and a calculation can end in one that is up to 0.1 eV per atom above the lowest, with another gap and another ranking of the magnetic orders.", "The moments on protactinium are the spins alone, without the orbital moment, which opposes the spin and is usually as large or larger. The real moments on protactinium, and their order, may be quite different, or they may vanish.", "Protactinium has no stable isotope, so this crystal is radioactive.", "Its gap is called direct or indirect in the zone of the magnetic cell, which is twice as large as the crystal's primitive cell and folds its bands. r²SCAN puts the filled 5f levels of protactinium too high and the empty ones too low, so the real gap may be much wider than r²SCAN's.", "With spin–orbit coupling a gap in r²SCAN+rVV10 is usually too narrow, so it needn't be nearer the real one than the gap without.", "r²SCAN+rVV10 can choose the wrong magnetic order, or give one to a crystal that really has none."], "values": {"formation_energy_eV_per_atom": -0.715, "energy_above_hull_meV_per_atom": 21, "cohesive_energy_eV_per_atom": 3.59, "band_gap_eV": 0.12, "gap_is_direct": false, "least_direct_gap_eV": 0.35, "density_g_per_cm3": 7.46, "volume_Å3_per_atom": 31.2, "magnetic_order": "antiferromagnetic", "kind_of_order_is_decided_in_this_method": true, "net_moment_μB_per_formula_unit": 0.0, "formation_energy_with_spin_orbit_eV_per_atom": -0.634, "band_gap_with_spin_orbit_eV": 0.0, "dimensions_of_bonding": 3, "is_polar": false, "nearest_neighbours_Å": {"Pa–Se": 2.88, "Bi–Se": 2.94, "Tl–Se": 3.24}, "neighbours": {"Tl": "6 Se (2 at 3.24 and 4 at 3.25 Å) [TlSe₆ octahedron, angles 79 to 101°]", "Bi": "6 Se (4 at 2.94 and 2 at 2.95 Å) [BiSe₆ octahedron, angles 86 to 94°]", "Pa": "6 Se at 2.88 Å [PaSe₆ octahedron]", "Se1": "3 Bi at 2.95 Å and 3 Tl at 3.24 Å", "Se2": "1 Pa at 2.88 Å, 2 Bi at 2.94 Å and 2 Tl at 3.25 Å"}, "lowest_mixture_of_other_formulas": [{"formula": "TlBiSe2", "space_group": "R-3m", "share_of_atoms": 0.667, "formation_energy_eV_per_atom": -0.505, "structure_is_from": "the Materials Project"}, {"formula": "TlPa2Se5", "space_group": "I4/mcm", "share_of_atoms": 0.267, "formation_energy_eV_per_atom": -1.406, "structure_is_from": "Alexandria"}, {"formula": "Bi2Se3", "space_group": "R-3m", "share_of_atoms": 0.056, "formation_energy_eV_per_atom": -0.439, "structure_is_from": "the Materials Project"}, {"formula": "Bi", "share_of_atoms": 0.011}], "energy_above_that_mixture_meV_per_atom": 21}, "structure": {"cell": {"a": 8.429, "c": 22.819}, "sites": [["Tl", "9d", 0.5, 0, 0.5], ["Bi", "9e", 0.5, 0, 0], ["Pa", "3a", 0, 0, 0], ["Se", "6c", 0, 0, 0.2604], ["Se", "18h", 0.1633, 0.8367, 0.0711]], "relaxed_in": "r²SCAN+rVV10", "before_relaxation": {"source": "a calculated one from the Alexandria database", "space_group": "R-3m", "cell": {"a": 8.508, "c": 23.416}, "sites": [["Tl", "9d", 0.5, 0, 0.5], ["Bi", "9e", 0.5, 0, 0], ["Pa", "3a", 0, 0, 0], ["Se", "6c", 0, 0, 0.2612], ["Se", "18h", 0.1605, 0.8395, 0.0689]]}}, "notes_on_the_results": {"notes": ["Through its 6 Se, Tl shares edges with 4 Tl, 4 Bi and 2 Pa, and corners with 6 Bi. Through its 6 Se, Bi shares edges with 4 Tl, 4 Bi and 2 Pa, and corners with 6 Tl. Through its 6 Se, Pa shares edges with 6 Tl and 6 Bi.", "The formation energy is relative to hcp Tl, rhombohedral Bi, tetragonal Pa and trigonal Se.", "With spin–orbit coupling it has no gap, as the valence and conduction bands overlap by at least 0.33 eV."]}, "run_times": {"relaxation_and_ground_state": ["The learned potential PET-MAD, first guess at the structure, which DFT may not use (15 atoms): 16 s on 4 vCPUs (Intel Xeon).", "r²SCAN+rVV10 single point, 3 runs (15 atoms): from 24 s (3×3×3 k-mesh, spin-polarised, light settings) to 32 s (25 k-points, spin-polarised) on 4 vCPUs (Intel Xeon), summing to 84 s.", "r²SCAN+rVV10 single point, 7 runs (spin-polarised, light settings): from 6 s (15 atoms, 3×3×3 k-mesh) to 38 s (30 atoms, 54 k-points) on 16 vCPUs, summing to 2.4 min.", "r²SCAN+rVV10 relaxation, 3 runs (spin-polarised): from 36 s (15 atoms, 108 k-points, 6 steps) to 3.8 min (30 atoms, 108 k-points, 2 steps) on 16 vCPUs (Intel Xeon), summing to 5.3 min.", "r²SCAN+rVV10 single point (30 atoms, 49 k-points, spin-polarised, light settings): 35 s on 16 vCPUs (Intel Xeon).", "r²SCAN+rVV10 single point with band energies, 4 runs (30 atoms, spin-polarised): from 65 s (18 k-points, bands at 12 k-points) to 3.4 min (108 k-points, bands at 17 k-points) on 16 vCPUs (Intel Xeon), summing to 9.8 min.", "r²SCAN+rVV10+SOC single point with band energies (30 atoms, 18 k-points, bands at 12 k-points): 4.1 min on 16 vCPUs (Intel Xeon).", "Together these used 6.0 vCPU-hours."]}}